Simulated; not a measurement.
{"formula": "Sr2ZnSnN", "space_group": "P2_1/m", "property": "Bader charges", "method": {"name": "r²SCAN+rVV10, with Bader's analysis of the density", "program": "our DFT code", "known_error": "In our tests on over 100 crystals, our DFT code's and VASP's mean charges of an element differed by 0.01 e in the median, and by about 0.3 e at most, in perchlorates, where our DFT code's match a calculation with all the electrons."}, "notes": ["A Bader charge is not an oxidation state: in a salt it's usually smaller, and in an alloy it also counts how the atoms share the space.", "Our own script averages the atoms' charges, and gives any maximum of the density on a bond between two like atoms of a non-metal or metalloid to those atoms.", "Electrons between the atoms, as in an electride, count as an atom's unless the density has a maximum there.", "The values leave out spin–orbit coupling."], "structure": {"cell": {"a": 7.39, "b": 3.879, "c": 9.308, "beta": 109.75}, "sites": [["Sr", "2e", 0.1868, 0.25, 0.3624], ["Sr", "2e", 0.1911, 0.25, 0.9717], ["Zn", "2e", 0.5579, 0.25, 0.7616], ["Sn", "2e", 0.6997, 0.25, 0.3046], ["N", "2e", 0.83, 0.25, 0.835]], "relaxed_in": "r²SCAN+rVV10", "starting_structure": "a calculated one from the Alexandria database"}, "values": {"mean_charges_e": {"Sr": 1.41, "Zn": 0.06, "Sn": -1.09, "N": -1.78}, "mean_basin_volumes_Å3": {"Sr": 20.2, "Zn": 20.9, "Sn": 45.3, "N": 19.1}}, "ground_state": {"method": "r²SCAN+rVV10", "program": "our DFT code", "energy_above_hull_meV_per_atom": 30, "magnetic_order": "none"}, "run_times": {"this_property": ["Our DFT code, r²SCAN+rVV10 single point with Bader charges (10 atoms, 360 k-points): 19 s on 16 vCPUs (AMD EPYC)."]}}